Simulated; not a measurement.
{"formula": "V2CuAu", "space_group": "P4mm", "property": "magnetic ordering temperature, exchange couplings and magnons", "method": {"name": "r²SCAN linear response, with a classical Monte Carlo", "program": "The DFT code and UppASD 6.0.2"}, "notes": ["The spins are turned slightly, with all the electrons free to relax, and the energy is mapped on E = −Σ J e·e over pairs of unit vectors, so a positive J favours parallel spins.", "The Curie–Weiss temperature is much rougher than an ordering temperature, and can have the wrong sign where couplings compete.", "A coupling's neighbours are the number of such pairs that an atom of its first site has, on average.", "An element's sites are numbered as they come in the structure.", "The values leave out spin–orbit coupling.", "The remaining notes are on the crystal's structure and ground state.", "r²SCAN can give a metal moments that are too large, or that the real one lacks, and can choose the wrong order."], "structure": {"cell": {"a": 3.144, "c": 5.805}, "sites": [["V", "1a", 0, 0, 0], ["V", "1b", 0.5, 0.5, 0.2561], ["Cu", "1a", 0, 0, 0.4786], ["Au", "1b", 0.5, 0.5, 0.7366]], "relaxed_in": "r²SCAN", "starting_structure": "a calculated one from the Alexandria database"}, "values": {"curie_temperature_K": 357, "mean_field_temperature_K": 452, "curie_weiss_temperature_K": -161, "model_keeps_the_order": true, "magnon_bandwidth_meV": 189, "mean_spins_with_what_they_induce_μB": {"V1": 1.65, "V2": 1.64}, "chief_couplings": [{"pair": "V1–V2", "distance_Å": 2.67, "neighbours": 4, "spins": "opposed", "J_meV": -13.2}, {"pair": "V1–V2", "distance_Å": 4.86, "neighbours": 4, "spins": "opposed", "J_meV": -8.1}, {"pair": "V1–V2", "distance_Å": 5.19, "neighbours": 8, "spins": "opposed", "J_meV": 2.1}, {"pair": "V1–V1", "distance_Å": 3.14, "neighbours": 4, "spins": "parallel", "J_meV": 7.3}, {"pair": "V2–V2", "distance_Å": 3.14, "neighbours": 4, "spins": "parallel", "J_meV": 7.4}, {"pair": "V2–V2", "distance_Å": 4.45, "neighbours": 4, "spins": "parallel", "J_meV": 4.8}]}, "ground_state": {"method": "r²SCAN", "program": "dft", "energy_above_hull_meV_per_atom": 77, "magnetic_order": "ferrimagnetic"}, "notes_on_the_results": {"notes": ["In this calculation it is a metal.", "All of one atom's couplings add up to: V1 +116, V2 +118 meV. In such a sum each counts as positive where it favours this order. The model fades them out between 12 and 24 Å, and each sum is of the faded ones, though the chief couplings are given whole. In the model, parallel spins lie 79 meV per spin above this order, with the structure held.", "In the model this order is stable against every small turn, so no spiral, canting or other order lies lower.", "The magnons are from linear spin-wave theory without anisotropy, and long waves travel at 37 km/s. The higher magnons would be broadened by the electrons' spin flips.", "The response is on a k-mesh of 1,728 points, with a smearing of 0.1 eV.", "A metal's distant couplings converge slowly. In our test on 142 metals of up to 16 atoms, by the force theorem, a k-mesh 1.5 times as fine, with the couplings faded out by 36 Å, changed the mean-field temperature by a median 1%. It changed those stiffnesses and magnon speeds that we would give as values by a median 3%, and one in ten by over 14%, and it reversed the order's stability against small turns in 9 of the metals."]}, "run_times": {"this_property": ["r²SCAN single point (4 atoms, 294 k-points, spin-polarised, light settings): 8 s on 4 vCPUs (Intel Xeon).", "r²SCAN single point with exchange couplings (4 atoms, 1,728 k-points, spin-polarised): 4.5 min on 8 vCPUs (Intel Xeon).", "UppASD, classical Heisenberg Monte Carlo temperature scan with the model's ground state and spin waves (2 spins and 2,008 couplings per cell, supercells of some thousands of spins): 6.5 min on 4 vCPUs (AMD EPYC).", "Together these used 63 vCPU-minutes."]}}